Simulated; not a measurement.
{"property": "migration barrier, by several methods", "host": "La2O3", "host_structure": "hexagonal", "defect": "interstitial H", "charge": -1, "unpaired_electrons": 0, "definition": "The highest point of the lowest path that was found on which the guest can travel without end in at least one direction, counted from the defect's lowest form (a form is a relaxed local minimum), at a fixed charge and spin. As for diffusion in equilibrium, the path needn't pass through that form, though a guest that starts there has to get out of it first. The guest may take a host atom's site while that atom stays beside it (within 3.3 Å for the lowest form, unless the path has a lower one, and about 4.7 Å on the way, or 0.3 Å more in the larger cell). It leaves out the energy to form the defect, and any trapping at others. That path is r²SCAN's, for travel within the (0 0 1) plane. A rough first look in r²SCAN tried the charges +1 and −1. This one was taken as the lowest of those over part of the gap. It needn't be the stable one at a given Fermi level.", "in_every_method": "The structures are r²SCAN's, in fixed supercells on the host's r²SCAN lattice, and the other methods' values are at those. A method shares the doubts of those that it builds on. There is no zero-point, thermal or spin–orbit term, and the two functionals have no added dispersion term. The values are for supercells with no spin polarisation, and a state with opposite moments on two parts of the defect can be lower. A charged cell has a uniform background, and no correction, which would nearly cancel in a barrier.", "check_against_measurements": "The only measured barriers of interstitials in oxides were of H, Li and He in TiO₂, SnO₂ and In₂O₃. The methods agreed far better with each other than with those. The search can miss a lower form or path, which no later method would mend, and a measured barrier can include trapping or be along a harder direction.", "methods": [{"method": "r²SCAN", "program": "dft", "how": "Plane-wave PAW DFT, on the host's r²SCAN lattice, with the supercell fixed and all atoms free. Forms were relaxed from many starts and joined by climbing-image elastic bands, in r²SCAN at 420 eV, in 90 sites with one mean-value k-point. The search then went on from its low forms and hops in 240 sites with the Γ point. In all it took 50 relaxations and 20 bands in r²SCAN. r²SCAN's barrier is from single points on the deciding structures, at 520 eV with one mean-value k-point. Those runs were made earlier, and aren't among the times below.", "known_error": "It missed 5 measured barriers in oxides by 0.42 eV on average (at worst 1.16 too low).", "barrier_eV": 1.24}, {"method": "HSE06", "program": "dft", "how": "r²SCAN's value, plus the change from r²SCAN to HSE06 in self-consistent single points, in 90 sites at 520 eV with one mean-value k-point.", "known_error": "It missed 5 measured barriers in oxides by 0.44 eV on average (at worst 1.17 too low).", "barrier_eV": 1.17}, {"method": "RPA+ on r²SCAN's orbitals", "program": "dft", "how": "r²SCAN's value, plus the change from r²SCAN to exact exchange with random-phase correlation and a local short-range correction, evaluated once on r²SCAN's orbitals. That is for the whole cell of 90 sites at 500 eV, without the cores' correlation, at the one k-point (½, ½, 0).", "known_error": "It missed 5 measured barriers in oxides by 0.47 eV on average (at worst 1.16 too low). Another k-point moved its change by up to 0.24 eV in a test with a small gap, and by 0.03 or less in four others.", "barrier_eV": 1.36, "each_run_with_its_scf": ["31.4 minutes on 32 vCPUs, with 26 GiB", "35.0 minutes on 32 vCPUs, with 26 GiB"]}, {"method": "RPA+ on HSE06's orbitals", "program": "dft", "how": "HSE06's value, plus the change from HSE06 to exact exchange with random-phase correlation and a local short-range correction, evaluated once on HSE06's orbitals. That is for the whole cell of 90 sites at 500 eV, without the cores' correlation, at the one k-point (½, ½, 0).", "known_error": "It missed 5 measured barriers in oxides by 0.47 eV on average (at worst 1.16 too low). Other k-points moved its change by up to 0.05 eV in five hops in Si and Ge.", "barrier_eV": 1.36, "each_run_with_its_scf": ["44.8 minutes on 32 vCPUs, with 42 GiB", "44.6 minutes on 32 vCPUs, with 42 GiB"]}, {"method": "CCSD(T) embedded in RPA+", "program": "dft", "how": "The value in RPA+ on HSE06's orbitals, plus the change when coupled cluster with singles, doubles and perturbative triples replaces it for a region around the defect, in the same cell and at the same k-point. It keeps about 8 to 11 virtual natural orbitals for each occupied one, with an MP2 correction for more. The rest of the crystal stays in RPA+.", "known_error": "It missed 5 measured barriers in oxides by 0.46 eV on average (at worst 1.13 too low). A larger region or more virtual orbitals moved it by up to 0.03 eV in five simple closed-shell hops.", "why_null": "It wasn't run, since a region of whole shells, with all the nearest neighbours of the atoms that change, would have over about 48 occupied orbitals, the limit that was set for these machines' memory.", "barrier_eV": null}], "structures": {"about": "r²SCAN's places in the smaller cell, in Å, of the atoms near the change, at the minimum and then at the saddle, where like atoms are paired by nearness. The saddle needn't lie beside the minimum, so the arrows needn't show a single hop, and an atom's periodic image may be nearer to the guest than the place that is shown.", "unit_cell_ang": [[3.936, 0.0, 0.0], [-1.968, 3.408, 0.0], [0.0, 0.0, 6.124]], "supercell_ang": [[-5.904, 10.225, 0.0], [-5.904, -10.225, 0.0], [0.0, 6.817, 12.248]], "atoms": ["H 0.00 0.00 0.00 → -1.96 0.00 -3.06", "La -1.99 1.15 -4.55 → -1.97 1.25 -4.70", "La -1.90 -1.10 -1.49 → -1.97 -1.25 -1.41", "O 0.00 0.00 -3.03 → 0.48 0.00 -3.06", "O -3.96 0.03 -3.09 → -4.41 0.00 -3.06", "O -2.06 1.19 -0.92 → -1.97 1.09 -0.76", "O -1.97 -1.14 -5.20 → -1.97 -1.08 -5.35", "O 2.06 1.19 -0.92 → 2.00 1.17 -0.82", "O 0.00 -2.38 -0.92 → 0.04 -2.29 -0.82", "O -2.06 -1.19 0.93 → -1.97 -1.19 1.06", "O 0.00 2.38 0.93 → -0.01 2.26 0.91", "O 2.06 -1.19 0.93 → 1.98 -1.13 0.98", "La 1.91 -1.10 -1.49 → 1.99 -1.11 -1.53", "La 0.00 2.20 -1.49 → -0.02 2.19 -1.55", "La 0.00 -2.20 1.50 → 0.04 -2.31 1.60", "La -1.91 1.10 1.50 → -1.97 1.13 1.60", "La 1.91 1.10 1.50 → 1.98 1.16 1.58", "O 0.00 0.00 3.04 → 0.02 0.04 3.12", "La 0.00 -2.29 -4.55 → -0.02 -2.19 -4.56", "La -3.97 2.29 -1.56 → -3.92 2.19 -1.55"]}, "run_times": ["r²SCAN single point, in the DFT code, 2 runs (91 atoms): 15 to 21 s each on 16 vCPUs (AMD EPYC).", "HSE06 single point, in the DFT code, 2 runs (91 atoms): 67 to 81 s each on 16 vCPUs (AMD EPYC).", "RPA+ single point on r²SCAN's orbitals, in the DFT code, 2 runs (91 atoms): 1,882 to 2,103 s each on 32 vCPUs (AMD EPYC).", "RPA+ single point on HSE06's orbitals, in the DFT code, 2 runs (91 atoms): 2,676 to 2,691 s each on 32 vCPUs (AMD EPYC)."]}